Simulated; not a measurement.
{"title": "A matched pair for the selective deposition of Mo: Mo(NMe₂)₄, with SiMe₃(NMe₂) as the inhibitor, on Mo(110) and on Si₃N₄", "precursor": "Mo(NMe₂)₄ [tetrakis(dimethylamido)molybdenum]", "inhibitor": "SiMe₃(NMe₂) [(dimethylamino)trimethylsilane]", "co-reactant": "H₂ [hydrogen]", "series": ["Selective deposition: each precursor, after SiMe₃(NMe₂) [(dimethylamino)trimethylsilane], on two surfaces. The first is bare Mo(110), and the second is amorphous Si₃N₄ with 4.3 NH₂ and 4.3 NH per nm²", "Selective deposition: Mo(NMe₂)₄ [tetrakis(dimethylamido)molybdenum], after each inhibitor, on two surfaces. The first is bare Mo(110), and the second is amorphous Si₃N₄ with 4.3 NH₂ and 4.3 NH per nm²"], "method": "Plane-wave PAW DFT, on periodic slabs. Learned potentials quenched any glass and proposed the poses and paths, and r²SCAN+rVV10 refined the lowest, so it gives the structures, bond lengths and charges. The other functionals' energies are single points on those structures, with hybrids only where the slab has a gap. A lower pose or path may exist, and only a few sorts of first reaction were searched. On a layer those were up to three sorts at what is left of the surface, and one attack on the inhibitor.", "known_errors": "Such calculations failed our test of whether they predict a measured selectivity. A kinetic rule, which we fixed beforehand, turned their energies into a call of growth on one surface, on the other, or with no selectivity. It was right for 22 of 50 published cases (44%), where always saying “no selectivity” is right for 25. Of the 25 selective cases it got 6 and had 3 backwards, and it called 9 of the other 25 selective. Where all the functionals agreed it was right for 19 of 38. On 24 further cases it got 11, as does that same guess. This tests the slabs, the energies and that rule together, and says nothing of any one energy's accuracy. The simpler comparisons of rates that are given here weren't tested themselves, and neither they nor the methods' agreement should be read as a forecast of whether or where a film grows. Each surface is one small, ideal patch, which is taken to stay as it is. A rate is that of the most reactive site that was found, however scarce, so a face with few such sites can seem as reactive as one with many. Steps, grain boundaries, dirt, later reactions, the precursor's decomposition in the gas and the growth of nuclei are left out, so a ratio of first steps' rates isn't a film's selectivity. This method's transition states missed our check against measurements: r²SCAN+rVV10 put 18 of 19, mostly of small molecules on silicon and metals, lower against the gas than experiments do, and was off by 0.38 eV on average (76% of their mean size, or 3.7 decades in a rate at 250 °C), and rev-vdW-DF2 by 0.30 eV (59%). A second check judged r²SCAN+rVV10's mean errors by pass marks that we fixed beforehand. Its measurements are mostly of small molecules, and its desorptions mostly of weakly bound ones, near 200 K. The 55 free-energy barriers to desorption from metals were 22% off, mostly too high, which passes, but is no better than guessing one value for all (rev-vdW-DF2 was 30% off, mostly too low, and misses). Without Au and Ag r²SCAN+rVV10's error is 32%, which would miss. The 31 on bare oxides and graphite were 18% off, which passes (rev-vdW-DF2 was 29% off, and misses). The 20 prefactors of desorption were 1.5 decades off, mostly too high, which only just passes, but is no better than guessing one value for all. The 16 free-energy barriers to a first reaction on metals were 26% off, mostly too low, which misses (rev-vdW-DF2 was 26% off, mostly too low, and misses). The 14 free-energy barriers to a layer's decomposition on metals were 51% off, mostly too high, which misses, and is no better than guessing one value for all (rev-vdW-DF2 was 50% off, and misses). The worst was four times too high, in a perfect layer that left its fragments no free site, and 3 more layers gave no value. The 10 chances that a precursor reacts at a collision were 4.2 decades off, too high in 8, which misses, and is no better than guessing one value for all (rev-vdW-DF2 was 4.0 decades off, too high in 8, and misses). About half of those references are our estimates from the dose that saturates a face, whereas the calculation is for its best site. The 12 chances that H₂ or CH₄ reacts at a collision with a metal were 1.6 decades off, too high in 12, which passes (rev-vdW-DF2 was 1.0 decades off, too high in 10, and passes). The 43 full layers' densities were 27% off, which misses. On metals the outcome was right for 42 of 43 molecules that react on heating, and 18 of 27 that leave whole, which misses. Another 5 of its slowest cases hadn't ended. No rate was checked for a precursor of Mo, Ru or Hf, on a native oxide, or for any precursor on a layer. The Si₃N₄ slab isn't in its lowest form. The values here count from the slab as it was prepared, unless they say otherwise.", "definitions": "Energies are electronic ones, in eV, with no zero-point term. A binding energy, a top and a reaction energy count from the surface and the molecule apart, and are negative where they lie lower. A reaction's top is its highest saddle, or what stands in for one, and its products may lie higher still. Its barrier is that top above the whole molecule's bound state, as it's given. No barrier was searched between that state and the gas or a path's start, so the desorption barrier is taken as the binding's size. A reaction's values are those of the site where its path was followed, and its product may lie lower at another. A table of the fastest reaction's rates takes each method's own fastest at each temperature. But on a layer each reaction's way in from the gas was followed too, and gives the top where it's the harder step. A layer's loss counts from the intact layer, with any co-reactant apart. It's that of one of the better-held molecules, so a weaker one may go sooner, and the last ones later. A method that has no value for it is given r²SCAN+rVV10's in the fates. Those and the uptakes are a freshly dosed layer's, before any co-reactant. A star marks what is bound to the surface, and ·H a molecule or ligand that has taken up a hydrogen.", "rates": {"about": "Rates are by transition-state theory, from each named method's energies on r²SCAN+rVV10's structures, with a value for each temperature. The spread is the range of the methods' logarithms. rev-vdW-DF2 and optB88-vdW are close kin, so their agreement shows little. Gases are ideal, with their translation, rigid rotation, symmetry number and spin. Calculated vibrations are r²SCAN+rVV10's harmonic ones, of the whole molecule and of the surface's light atoms that it engages. A small imaginary one counts as real, and any under 50 cm⁻¹ is raised to that. Estimated vibrations come from a rule of ours, which turns a gas's rigid motions into soft vibrations and is fitted to calculated ones, so their prefactors are only typical ones. On 919 calculated states, most of them outside that fit, it misses the free energy's thermal part by 12% on average (about 13-fold in a rate at 280 °C), and by far more with bulky ligands, so it's shifted to match a like calculated state where there is one. For a bulky precursor that is bonded or reacting on an insulator's layer, that shift instead comes from fits of ours to how tightly its structure is held, made on about 4,000 calculated states. With each face left out in turn, they miss those states' thermal part by 5% on average (about threefold in a rate at 250 °C). They're less sure in the most crowded states, and at a top that is no saddle. On a conductor's layer the same fits are used, and are less sure, since they were made on insulators. They're corrected there by half of their mean miss on the clean face, for that precursor or else for others. Every site is taken to cover 0.2 nm², to match the calculated one, to ignore its neighbours and to trap each molecule that strikes it while it's empty. Desorption follows from that by detailed balance. “At once” marks a constant over kT/h, about 10¹³ s⁻¹, where this theory fails and no spread is given. A reaction's rate is how fast an unreacted site is converted for good, if that were its only reaction. A product can fall back until its by-product leaves, or until a further step uses it up, which is assumed to take a second. Only the time that a site spends unreacted is counted, so a rate can exceed that step's. A layer's group that leaves as a molecule counts as lost only once it's in the gas. An H atom that splits off an arriving molecule on a metal is assumed not to return. The rate includes the wait for a molecule, so it can't exceed the collisions, and methods that all reach that limit may still differ on the barrier. Tunnelling, other conformers and a weakly bound molecule's free gliding are left out, so the spread isn't the whole error. These are single steps on an ideal face, and not rates of growth.", "celsius": [150, 250, 350], "pressures_Pa": {"precursor": 10, "inhibitor": 100, "co-reactant": 100}}, "surfaces": {"Mo(110)": {"is": "bare Mo(110)", "work_function_eV": {"r²SCAN+rVV10": 4.74}}, "Si₃N₄": {"is": "amorphous Si₃N₄ with 4.3 NH₂ and 4.3 NH per nm²", "note": "This is one patch of 1.2 nm² of one glass, whose sites differ from each other and from other patches'. Its top has tetrahedra that share an edge, which may be unusually reactive.", "its_form_here": "These are the values of another form of the surface, 0.02 eV below the prepared one in r²SCAN+rVV10, to which it relaxed once a molecule was taken off.", "slab's_band_edges_from_the_vacuum_eV": {"r²SCAN+rVV10": {"highest_filled": -4.76, "lowest_empty": -0.85}, "HSE06-D3(BJ)": {"highest_filled": -5.39, "lowest_empty": -0.79}}}}, "precursor_on_the_clean_surfaces": {"Mo(110)": {"cell": "1.12 nm², 64 atoms before the gas, 3×3 k-points and 510 eV", "doubts": ["Some of these results are doubtful; see the notes after them."], "whole_molecule": {"held_by": "4 bonds between its Mo and the face's Mo and 3 bonds between its N and the face's Mo", "shortest_distances_Å": {"its Mo to the face's Mo": 2.58, "its N to the face's Mo": 2.17}, "its_most_stretched_bond": "Mo–N, by 21%", "bader_charge_of_the_bound_molecule_e": -1.09, "binding_energy_eV": {"r²SCAN+rVV10": -4.32, "rev-vdW-DF2": -3.89, "optB88-vdW": -3.87, "spread": "0.45 eV (10%)"}, "vibrations": "calculated", "desorption": {"log10_prefactor_per_second_at_250_C": 22.2, "log10_rate_constant_per_second": {"r²SCAN+rVV10": [-28.9, -19.1, -12.5], "rev-vdW-DF2": [-23.8, -15.0, -9.1], "optB88-vdW": [-23.6, -14.8, -8.9], "spread": [5.3, 4.3, 3.6]}}}, "fastest_reaction_by_r²SCAN+rVV10_at_250_C": {"equation": "Mo(NMe₂)₄ → C₈H₂₃MoN₄* + H*, by C–H scission", "doubts": ["Some of these results are doubtful; see the notes after them."], "sort": "scission of one of its C–H bonds", "lengths_at_its_top_Å": {"C–H, parting": 1.52}, "bader_charge_of_the_gas's_atoms_at_its_end_e": -1.89, "barrier_eV": {"r²SCAN+rVV10": 0.38, "rev-vdW-DF2": 0.35, "optB88-vdW": 0.45, "spread": "0.10 eV (26%)"}, "reaction_energy_eV": {"r²SCAN+rVV10": -5.67, "rev-vdW-DF2": -5.12, "optB88-vdW": -4.99, "spread": "0.68 eV (12%)"}, "vibrations": "calculated and estimated", "log10_prefactor_per_second_at_250_C": 13.0, "notes_on_the_results": {"doubts": ["Its reaction energy is that of a lower form of the product, to which no way was calculated."]}}, "log10_rate_of_the_fastest_reaction_per_site_per_second": {"r²SCAN+rVV10": [4.2, 4.1, 4.1], "rev-vdW-DF2": [4.2, 4.1, 4.1], "optB88-vdW": [4.2, 4.1, 4.1], "spread": [0.0, 0.0, 0.0]}, "other_reactions": [{"equation": "Mo(NMe₂)₄ → Mo(NMe₂)₃* + NMe₂*", "doubts": ["Some of these results are doubtful; see the notes after them."], "r²SCAN+rVV10": {"reaction_energy_eV": -5.16}, "notes_on_the_results": {"doubts": ["One of its bonds parts where no saddle was located, so its saddle is that of another stage."]}}], "notes_on_the_results": {"doubts": ["The bound molecule has a bond far longer than in the gas (Mo–N, by 21%), so it's only loosely called whole."]}}, "Si₃N₄": {"cell": "1.16 nm², 105 atoms before the gas, 1×1 k-points and 510 eV", "doubts": ["Some of these results are doubtful; see the notes after them."], "whole_molecule": {"held_by": "no bond or hydrogen bond, going by distances", "shortest_distances_Å": {"its H to the face's H": 2.0}, "bader_charge_of_the_bound_molecule_e": -0.01, "binding_energy_eV": {"r²SCAN+rVV10": -0.83, "rev-vdW-DF2": -0.71, "optB88-vdW": -1.03, "HSE06-D3(BJ)": -0.99, "ωB97M-V": -0.95, "spread": "0.32 eV (39%)"}, "vibrations": "calculated", "desorption": {"log10_prefactor_per_second_at_250_C": 18.6, "log10_rate_constant_per_second": {"r²SCAN+rVV10": [9.9, 11.6, 12.7], "rev-vdW-DF2": [11.4, 12.8, "at once"], "optB88-vdW": [7.5, 9.7, 11.1], "HSE06-D3(BJ)": [8.0, 10.1, 11.4], "ωB97M-V": [8.5, 10.4, 11.7], "spread": [3.9, 3.1, null]}}}, "fastest_reaction_by_r²SCAN+rVV10_at_250_C": {"equation": "N–H* + Mo(NMe₂)₄ → N–Mo(NMe₂)₃* + HNMe₂", "doubts": ["Some of these results are doubtful; see the notes after them."], "sort": "exchange of its NMe₂ with the face's N–H", "lengths_at_its_top_Å": {"N–H, parting": 1.35, "H–N, forming": 1.24, "Mo–N, forming": 2.47}, "barrier_eV": {"r²SCAN+rVV10": 0.71, "rev-vdW-DF2": 0.74, "optB88-vdW": 0.75, "HSE06-D3(BJ)": 0.79, "ωB97M-V": 0.79, "spread": "0.08 eV (11%)"}, "top_eV": {"r²SCAN+rVV10": -0.12, "rev-vdW-DF2": 0.03, "optB88-vdW": -0.28, "HSE06-D3(BJ)": -0.2, "ωB97M-V": -0.16, "spread": "0.31 eV (258%)"}, "reaction_energy_with_the_by_product_in_the_gas_eV": {"r²SCAN+rVV10": -0.39, "rev-vdW-DF2": -0.31, "optB88-vdW": -0.54, "HSE06-D3(BJ)": -0.61, "ωB97M-V": -0.53, "spread": "0.30 eV (77%)"}, "desorption_barrier_of_the_by_product_eV": {"r²SCAN+rVV10": 0.31, "rev-vdW-DF2": -0.13, "optB88-vdW": 0.04, "HSE06-D3(BJ)": 0.13, "ωB97M-V": 0.17, "spread": "0.44 eV (142%)"}, "vibrations": "calculated", "log10_prefactor_per_second_at_250_C": 11.9, "notes_on_the_results": {"doubts": ["The total spin changes on its way, and that crossing wasn't calculated."]}}, "log10_rate_of_the_fastest_reaction_per_site_per_second": {"r²SCAN+rVV10": [-1.3, -1.6, -1.8], "rev-vdW-DF2": [-3.1, -3.0, -3.0], "optB88-vdW": [0.6, -0.1, -0.5], "HSE06-D3(BJ)": [-0.4, -0.9, -1.1], "ωB97M-V": [-0.8, -1.2, -1.4], "spread": [3.7, 2.9, 2.5]}, "other_reactions": [{"equation": "Mo(NMe₂)₄ → MoC₈H₂₄N₄*, with new covalent bonds, with further changes of bonds", "r²SCAN+rVV10": {"reaction_energy_eV": -1.34}, "notes_on_the_results": {"doubts": ["Bonds other than its own changed too, and the energies include that."]}}], "notes_on_the_results": {"doubts": ["D3's coefficients for Mo switch near these structures, by a step of about 0.11 eV for each such atom, so HSE06-D3(BJ)'s values are less sure."]}}}, "inhibitor_on_the_clean_surfaces": {"Mo(110)": {"cell": "1.12 nm², 64 atoms before the gas, 3×3 k-points and 510 eV", "whole_molecule": {"held_by": "1 bond between its N and the face's Mo", "shortest_distances_Å": {"its N to the face's Mo": 2.45}, "its_most_stretched_bond": "Si–N, by 5%", "bader_charge_of_the_bound_molecule_e": -0.12, "binding_energy_eV": {"r²SCAN+rVV10": -1.33, "rev-vdW-DF2": -1.1, "optB88-vdW": -1.15, "spread": "0.23 eV (17%)"}, "vibrations": "calculated", "desorption": {"log10_prefactor_per_second_at_250_C": 18.6, "log10_rate_constant_per_second": {"r²SCAN+rVV10": [3.2, 6.1, 8.1], "rev-vdW-DF2": [5.9, 8.4, 10.0], "optB88-vdW": [5.3, 7.9, 9.6], "spread": [2.7, 2.3, 1.9]}}}, "fastest_reaction_by_r²SCAN+rVV10_at_250_C": {"equation": "SiMe₃(NMe₂) → C₅H₁₄NSi* + H*, by C–H scission", "doubts": ["Some of these results are doubtful; see the notes after them."], "sort": "scission of one of its C–H bonds", "lengths_at_its_top_Å": {"C–H, parting": 1.43}, "bader_charge_of_the_gas's_atoms_at_its_end_e": -1.11, "barrier_eV": {"r²SCAN+rVV10": 0.41, "rev-vdW-DF2": 0.4, "optB88-vdW": 0.48, "spread": "0.08 eV (20%)"}, "reaction_energy_eV": {"r²SCAN+rVV10": -2.35, "rev-vdW-DF2": -2.03, "optB88-vdW": -1.97, "spread": "0.38 eV (16%)"}, "vibrations": "calculated", "log10_prefactor_per_second_at_250_C": 12.0, "notes_on_the_results": {"doubts": ["Its reaction energy is that of a lower form of the product, to which no way was calculated."]}}, "log10_rate_of_the_fastest_reaction_per_site_per_second": {"r²SCAN+rVV10": [5.4, 5.3, 5.3], "rev-vdW-DF2": [5.4, 5.3, 4.8], "optB88-vdW": [5.4, 5.2, 4.6], "spread": [0.0, 0.1, 0.7]}, "other_reactions": [{"equation": "SiMe₃(NMe₂) → SiC₄H₁₂N* + CH₃*", "doubts": ["Some of these results are doubtful; see the notes after them."], "r²SCAN+rVV10": {"reaction_energy_eV": -2.36}, "notes_on_the_results": {"doubts": ["Its reaction energy is that of a lower form of the product, to which no way was calculated."]}}, {"equation": "SiMe₃(NMe₂) → SiMe₃* + NMe₂*", "doubts": ["Some of these results are doubtful; see the notes after them."], "r²SCAN+rVV10": {"reaction_energy_eV": -2.42}, "notes_on_the_results": {"doubts": ["No path was found.", "On its path the molecule comes near its periodic image, so the values include that contact."]}}]}, "Si₃N₄": {"cell": "1.16 nm², 105 atoms before the gas, 1×1 k-points and 510 eV", "whole_molecule": {"held_by": "1 hydrogen bond between its N and the face's H", "shortest_distances_Å": {"its N to the face's H": 2.12}, "bader_charge_of_the_bound_molecule_e": 0.01, "binding_energy_eV": {"r²SCAN+rVV10": -0.71, "rev-vdW-DF2": -0.63, "optB88-vdW": -0.85, "HSE06-D3(BJ)": -0.76, "ωB97M-V": -0.79, "spread": "0.22 eV (31%)"}, "vibrations": "calculated", "desorption": {"log10_prefactor_per_second_at_250_C": 17.7, "log10_rate_constant_per_second": {"r²SCAN+rVV10": [10.6, 12.0, 12.9], "rev-vdW-DF2": [11.5, 12.8, "at once"], "optB88-vdW": [9.0, 10.7, 11.8], "HSE06-D3(BJ)": [10.0, 11.5, 12.5], "ωB97M-V": [9.7, 11.3, 12.3], "spread": [2.5, 2.1, null]}}}, "fastest_reaction_by_r²SCAN+rVV10_at_250_C": {"equation": "N–H* + SiMe₃(NMe₂) → N–SiMe₃* + HNMe₂", "sort": "exchange of its NMe₂ with the face's N–H", "lengths_at_its_top_Å": {"N–H, parting": 1.58, "H–N, forming": 1.1, "Si–N, forming": 2.41}, "barrier_eV": {"r²SCAN+rVV10": 1.38, "rev-vdW-DF2": 1.32, "optB88-vdW": 1.37, "HSE06-D3(BJ)": 1.37, "ωB97M-V": 1.45, "spread": "0.13 eV (9%)"}, "top_eV": {"r²SCAN+rVV10": 0.67, "rev-vdW-DF2": 0.69, "optB88-vdW": 0.52, "HSE06-D3(BJ)": 0.61, "ωB97M-V": 0.66, "spread": "0.17 eV (25%)"}, "reaction_energy_with_the_by_product_in_the_gas_eV": {"r²SCAN+rVV10": -0.42, "rev-vdW-DF2": -0.34, "optB88-vdW": -0.43, "HSE06-D3(BJ)": -0.54, "ωB97M-V": -0.44, "spread": "0.20 eV (48%)"}, "desorption_barrier_of_the_by_product_eV": {"r²SCAN+rVV10": 0.5, "rev-vdW-DF2": 0.45, "optB88-vdW": 0.59, "HSE06-D3(BJ)": 0.53, "ωB97M-V": 0.55, "spread": "0.14 eV (28%)"}, "vibrations": "calculated", "log10_prefactor_per_second_at_250_C": 11.4}, "log10_rate_of_the_fastest_reaction_per_site_per_second": {"r²SCAN+rVV10": [-9.9, -8.2, -7.1], "rev-vdW-DF2": [-10.1, -8.4, -7.2], "optB88-vdW": [-8.0, -6.8, -5.9], "HSE06-D3(BJ)": [-9.2, -7.7, -6.6], "ωB97M-V": [-9.8, -8.1, -7.0], "spread": [2.1, 1.6, 1.3]}}}, "inhibitor_layers": {"Mo(110)": {"form": "a layer of SiC₅H₁₄N from SiMe₃(NMe₂), held by C–Mo and N–Mo bonds (SiMe₃(NMe₂) → SiC₅H₁₄N* + ½ H₂)", "molecules_in_the_cell": 3, "molecules_per_nm2": 2.0, "height_Å": 5.5, "bonds_to_the_face": {"C–Mo": {"for_each_molecule": 2.3, "mean_Å": 2.36}, "N–Mo": {"for_each_molecule": 1.0, "mean_Å": 2.44}}, "share_of_the_face_hidden_from_above": 0.82, "widest_opening_from_above_Å": 1.9, "widest_opening_with_one_missing_Å": 7.2, "energy_of_adding_the_first_eV": {"r²SCAN+rVV10": -1.64, "rev-vdW-DF2": -1.46, "optB88-vdW": -1.42, "spread": "0.22 eV (13%)"}, "loss_by_heat": {"equation": "C₅H₁₄NSi* → CH₂* + C₄H₁₂NSi*", "doubts": ["Only the scission of one of each molecule's Si–C bonds was searched. Its other bonds may part far sooner.", "Some of these results are doubtful; see the notes after them."], "reaction_energy_eV": {"r²SCAN+rVV10": -0.34, "rev-vdW-DF2": -0.27, "optB88-vdW": -0.13, "spread": "0.21 eV (62%)"}, "vibrations": "calculated and estimated", "log10_rate_of_crossing_its_top_per_molecule_per_second": {"r²SCAN+rVV10": [9.5, 10.1, 10.5], "rev-vdW-DF2": [9.8, 10.3, 10.7], "optB88-vdW": [8.6, 9.4, 9.9], "spread": [1.2, 0.9, 0.8]}, "notes_on_the_results": {"doubts": ["By r²SCAN+rVV10 at 250 °C its product mostly falls back, so its rate of crossing is an upper limit on its decomposing by this path.", "In C₅H₁₄NSi* → CH₂* + C₄H₁₂NSi* nothing was followed to the gas. Its products lie where the path ended, which may be far above their lowest places. So the molecule may decompose nearly as fast as it crosses that top."]}}, "loss_by_H₂": {"equation": "C₅H₁₄NSi* + H₂ → SiMe₃(NMe₂) + H*", "doubts": ["Some of these results are doubtful; see the notes after them."], "reaction_energy_with_the_by_product_in_the_gas_eV": {"r²SCAN+rVV10": 0.46, "rev-vdW-DF2": 0.46, "optB88-vdW": 0.58, "spread": "0.12 eV (26%)"}, "vibrations": "calculated", "notes_on_the_results": {"doubts": ["Its path passes through a minimum at -1.47 eV in r²SCAN+rVV10, and its rate includes the wait there, with another state's vibrations standing in for that minimum's.", "This is of H₂'s binding. The bound molecule has a bond far longer than in the gas (H–H, by 25%), so it's only loosely called whole.", "The layer is crowded, in that its weakest molecule gains 0.4 eV less than a lone one in r²SCAN+rVV10. Any one molecule's loss can relieve that, so a fast loss may only thin the layer."]}}}, "Si₃N₄": {"no_layer": "No layer was built, since by r²SCAN+rVV10 the whole molecule leaves within a second even at 100 °C, and no reaction that was found would leave a lasting product within an hour at 1 kPa and up to 400 °C."}}, "precursor_on_a_layer_with_one_molecule_missing": {"Mo(110)": {"note": "These take the layer as given, though r²SCAN+rVV10 doesn't show it to stay at 150 or 250 or 350 °C.", "cell": "1.54 nm², with 130 atoms in the slab and its layer, 2×2 k-points and a cutoff of 510 eV", "not_searched": ["No further reaction was searched, since in the learned potential the precursor reacts freely with the face itself."], "whole_molecule": {"held_by": "bonding of its Mo to the face's Mo and bonding of its N to the face's Mo", "shortest_distances_Å": {"its N to the face's Mo": 2.2, "its Mo to the face's Mo": 2.78}, "height_of_its_Mo_above_the_undisturbed_layer's_highest_heavy_atom_Å": -2.3, "bader_charge_of_the_bound_molecule_e": -0.79, "binding_energy_eV": {"r²SCAN+rVV10": -3.1, "rev-vdW-DF2": -2.7, "optB88-vdW": -2.81, "spread": "0.40 eV (13%)"}, "vibrations": "estimated", "desorption": {"log10_prefactor_per_second_at_250_C": 23.8, "log10_rate_constant_per_second": {"r²SCAN+rVV10": [-12.2, -5.3, -0.6], "rev-vdW-DF2": [-7.4, -1.4, 2.6], "optB88-vdW": [-8.7, -2.4, 1.8], "spread": [4.8, 3.9, 3.2]}}}, "fastest_reaction_by_r²SCAN+rVV10_at_250_C": {"equation": "Mo(NMe₂)₄ → Mo(NMe₂)₃* + NMe₂*", "sort": "scission of its Mo–NMe₂ bond", "lengths_at_its_top_Å": {"Mo–N, parting": 2.83}, "barrier_eV": {"r²SCAN+rVV10": 0.13, "rev-vdW-DF2": 0.1, "optB88-vdW": 0.1, "spread": "0.03 eV (23%)"}, "reaction_energy_eV": {"r²SCAN+rVV10": -3.57, "rev-vdW-DF2": -3.12, "optB88-vdW": -3.22, "spread": "0.45 eV (13%)"}, "vibrations": "estimated", "log10_prefactor_per_second_at_250_C": 13.6}, "log10_rate_of_the_fastest_reaction_per_site_per_second": {"r²SCAN+rVV10": [4.2, 4.1, 4.0], "rev-vdW-DF2": [4.2, 4.1, 4.0], "optB88-vdW": [4.2, 4.1, 3.9], "spread": [0.0, 0.0, 0.1]}}}, "comparison": {"about": "These are calculated steps on ideal slabs, and no forecast of whether or where a film grows, even where the methods agree. A rule that we built on such steps called 22 of 50 published cases of selective deposition rightly (44%), where always saying “no selectivity” gets 25. What follows comes from the same states as the rates above. The precursor's uptake is how often an empty site gains it for at least a second. Where the bound molecule stays that long, every collision is assumed to count, less any that a calculated saddle before that state turns back. Otherwise it's the collisions times the chance of its likeliest reaction that leaves its central atom there. It has a range where a product can fall back or carry that atom off, or where the whole molecule, if it ignored its neighbours, would fill most sites but leaves within a second, as the further step that uses that state up takes a second or no time. Where r²SCAN+rVV10 has a by-product leave within that second, its calculated exit is the further step, and gives no range. By our own criterion the inhibitor stays where a lone molecule takes the layer's form within 100 s at 100 Pa, and then can't return to the gas within a second. A form that loses an H to a metal, or an acidic one to a bare metallic nitride's N or a metal's adsorbed O (whose hop to the metal is assumed), stays instead unless it's over 0.2 eV uphill in free energy, with that H adsorbed or gone as H₂ at 0.1 Pa, and always where we lack the H's energy. The layer is then taken to be complete, unless heat removes one of its molecules, or takes one over the top of a scission on a metal (other than a β hydrogen's), within a second, which may only thin it, and the precursor then has no rate. Nor has it where a form that wouldn't last crosses such a top, or loses one of two fragments other than H, sooner than it returns to the gas. Otherwise, where no form stays the surface is taken to be clean, though a few molecules may still break there, and where only another form does, whose layer wasn't calculated, the precursor has no rate. A layer is full by our own cut-off on what a further molecule gains, and a missing molecule's site is as it was before the inhibitor came. Further bonds, cross-links and reactions of a molecule's leftover ligands are left out, and only a few sorts of loss were searched. A form that has given off a by-product is assumed not to return, though on a hydroxylated oxide it might, by taking a neighbouring OH's proton.", "the_inhibitor's_fate": {"Mo(110)": {"note": "These leave out a possible way of decomposing, which wasn't searched.", "r²SCAN+rVV10": ["thins or decomposes", "thins or decomposes", "thins or decomposes"], "rev-vdW-DF2": ["thins or decomposes", "thins or decomposes", "thins or decomposes"], "optB88-vdW": ["thins or decomposes", "thins or decomposes", "thins or decomposes"]}, "Si₃N₄": {"r²SCAN+rVV10": ["reacts too slowly to stay", "reacts too slowly to stay", "reacts too slowly to stay"], "rev-vdW-DF2": ["reacts too slowly to stay", "reacts too slowly to stay", "reacts too slowly to stay"], "optB88-vdW": ["reacts too slowly to stay", "reacts too slowly to stay", "reacts too slowly to stay"], "HSE06-D3(BJ)": ["reacts too slowly to stay", "reacts too slowly to stay", "reacts too slowly to stay"], "ωB97M-V": ["reacts too slowly to stay", "reacts too slowly to stay", "reacts too slowly to stay"]}}, "log10_of_the_precursor's_uptake_on_Mo(110)_over_that_on_Si₃N₄": {"without the inhibitor": {"r²SCAN+rVV10": [5.5, 5.7, 5.9], "rev-vdW-DF2": [7.3, 7.2, 7.1], "optB88-vdW": [3.6, 4.2, 4.6], "spread": [3.7, 3.0, 2.5]}}, "at_250_C": {"without the inhibitor": "By r²SCAN+rVV10, on Mo(110) the precursor binds by 4.3 eV and stays, and is assumed to be taken up at every collision, which is an upper limit, as any barrier on its way in is left out. On Mo(110) its bound state already has a bond far longer than in the gas, and so is partly reacted. On Si₃N₄ the precursor is taken up by reacting (N–H* + Mo(NMe₂)₄ → N–Mo(NMe₂)₃* + HNMe₂), at about 10^-2 s⁻¹. Its calculated uptake is at least tenfold faster on Mo(110) by all 3 methods."}}, "run_times": {"about": "Measured hours of all the calculations that this pair draws on, most of which other records share. A card is a GPU.", "programs": ["dft", "dft", "PET-MAD-S 1.6.0", "simple-dftd3 1.7"], "r²SCAN+rVV10": {"core_hours": 1720.77}, "rev-vdW-DF2": {"core_hours": 195.64}, "optB88-vdW": {"core_hours": 167.19}, "HSE06-D3(BJ)": {"core_hours": 1.16, "card_hours": 0.09}, "ωB97M-V": {"core_hours": 5.52, "card_hours": 0.21}, "searches, and other runs": {"core_hours": 425.49, "card_hours": 0.17}}}